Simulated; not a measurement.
{"formula": "Fe2Co3Pt4", "space_group": "C2/m", "property": "magnetic ground state among collinear orders", "method": {"name": "r²SCAN", "program": "dft", "known_error": "On metals of V to Ni other than oxides and halides in our tests, it told rightly whether a magnet has a net moment or is an antiferromagnet in 82 of 96, made strong magnets' net moments 14% too large on average, and gave moments to 13 of 22 that have no magnetic order. Its competing phases and elements may have used any of our builds. Put on one zero, their energies agreed within 0.13 meV per atom in nine of ten, but about one magnetic run in fifty ended in another state."}, "notes": ["The moments are spins alone, and a site's is that within a sphere whose radius is about 0.4 of its atom's shortest bond.", "A label such as Co1 counts that element's sites, in the structure's order.", "The values with spin–orbit coupling rest on a further run, with no atom moved and the spins started along c. All the others leave it out.", "Moments that are too large can reverse the polarisation's sign, as they do in iron.", "r²SCAN puts the magnetic metals Cr, Fe and Co too low in energy beside many of their compounds, so one that has been made can seem unstable, most of all where that element is among its competing phases.", "In our tests r²SCAN made most magnetic metals' net moments too large, a few by over half. A weak moment can be several times too large, and even a large one may not be real."], "caution": "Some of these results are doubtful; see the notes after them.", "values": {"magnetic_order": "ferromagnetic", "kind_of_order_is_decided_in_this_method": true, "net_moment_μB_per_formula_unit": 13.77, "magnetisation_T": 1.33, "site_moments_μB": {"Fe": 3.32, "Co1": 2.13, "Co2": 2.06, "Pt1": 0.4, "Pt2": 0.38}, "spin_polarisation_at_fermi_level_percent": -60, "with_spin_orbit": {"sizes_of_spin_moments_μB": {"Fe": 3.31, "Co": 2.08, "Pt": 0.38}, "net_spin_moment_μB_per_formula_unit": 13.71}, "without_it_on_the_same_k_points": {"sizes_of_spin_moments_μB": {"Fe": 3.32, "Co": 2.09, "Pt": 0.39}, "net_spin_moment_μB_per_formula_unit": 13.79}, "list_of_orders": [{"order": "parallel spins", "energy_meV_per_magnetic_atom": 0}, {"order": "spins opposed in none of the Co2–Co2 pairs at 2.48 Å, none of the Co2–Fe pairs at 2.61 Å, none at 2.64 Å and all of the Co1–Fe pairs at 2.74 Å", "energy_meV_per_magnetic_atom": 102}, {"order": "spins opposed in all of the Co2–Co2 pairs at 2.48 Å, none of the Co2–Fe pairs at 2.61 Å, none at 2.64 Å and none of the Co1–Fe pairs at 2.74 Å", "energy_meV_per_magnetic_atom": 105}, {"order": "Co opposed to Fe (spins opposed in none of the Co2–Co2 pairs at 2.48 Å, all of the Co2–Fe pairs at 2.61 Å, all at 2.64 Å and all of the Co1–Fe pairs at 2.74 Å)", "energy_meV_per_magnetic_atom": 224}]}, "structure": {"cell": {"a": 8.406, "b": 3.85, "c": 7.904, "beta": 109.27}, "sites": [["Fe", "4i", 0.3226, 0, 0.7677], ["Co", "2a", 0, 0, 0], ["Co", "4i", 0.3439, 0, 0.4462], ["Pt", "4i", 0.0171, 0, 0.3365], ["Pt", "4i", 0.3369, 0, 0.1121]], "relaxed_in": "r²SCAN", "starting_structure": "a calculated one from the Alexandria database"}, "ground_state": {"method": "r²SCAN", "program": "dft", "energy_above_hull_meV_per_atom": 48}, "notes_on_the_results": {"notes": ["By their coarse meshes of k-points, the list's energies can be several meV off.", "The polarisation is averaged over about 0.1 eV, and is negative since it favours the minority spin.", "This is the lowest state found from 29 collinear starts. The list's distances and energies, per Fe or Co atom, are from rougher runs with fewer k-points, on the structure relaxed from parallel spins. With the two compared states relaxed and with the full k-points, the best other state lies 88 meV per Fe or Co atom higher. The list leaves out further states, from +118 up."]}}